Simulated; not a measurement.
{"guest": "O", "face": "Ru(10-10)", "about": "O in place of Ru, from the face inwards. That bears on whether it gathers at the face of a growing film of Ru, or is buried in it.", "method": "Plane-wave PAW DFT in VASP 6.6.1, with its usual datasets at 450 eV. rev-vdW-DF2 made the structures, from the proposals of the learned potential PET-MAD. RPBE, BEEF-vdW and r²SCAN+rVV10 are single points on those, with all lengths scaled to each one's own lattice. The face is an ideal one, in a small cell with no other defect, and energies are electronic unless they say otherwise. The slab is Ru60, 10.0 Å thick with its lowest 18 atoms held, in a cell of 0.69 nm² by 23.7 Å. Its k-mesh is 3×3 for structures and 4×4 shifted for energies, which are extrapolated from a Gaussian smearing of 0.2 eV, and have a dipole correction. The slab's runs have no spin, and each state was tested for a magnet from one start in rev-vdW-DF2. Against rev-vdW-DF2's, lengths are +0.9% in RPBE, +0.8% in BEEF-vdW, -0.3% in r²SCAN+rVV10. The guest is counted from H2O less H2, in the gas, and the atom that it replaces from solid Ru.", "search": "One Ru atom was replaced in each of 4 of its planes. At each site, PET-MAD relaxed 32 starts up to 1.5 Å off the site, and DFT the lowest one or two that stayed within 2.4 Å of it and left the other atoms on theirs. Any structure in which whole planes of the film had slid was set aside, even if lower, since these values are for the unfaulted film. The guest may be lower between the atoms, on top of the face, or where a neighbour has filled the site, none of which is sought here, and nor is any barrier.", "known_errors": ["Our check against measurements, mostly quoted ones, had only lone atoms in pure metals, with no halogen and only two on a lattice site. It added the interstitials' zero-point energies. For the deepest H's energy against the enthalpy of solution in the bulk, in 14 cases (H), rev-vdW-DF2 was off by a mean 0.11 eV (24% of their mean size), and by 21% in the changes between them, which met our mark. The first figure is 42% in RPBE, 52% in BEEF-vdW and 23% in r²SCAN+rVV10. For the face's state against the deepest, beside the enthalpy of segregation, in 15 cases (C, S, Si and H), rev-vdW-DF2 was off by a mean 0.29 eV (23% of their mean size), and by 56% in the changes between them, which missed our mark. The first figure is 25% in RPBE, 25% in BEEF-vdW and 30% in r²SCAN+rVV10. Those on a lattice site were off by 0.70 eV (50%) and 0.75 eV (79%), against measurements that we had marked beforehand as weak.", "In random samples, the differences between a case's states and tops moved by a mean 0.01 eV (1% of their mean size) and at most 0.10 eV, in 174 cases, with two more k-points each way in rev-vdW-DF2. Lone atoms' formation energies then moved by a mean 0.01 eV (1% of their mean size) and at most 0.14 eV, in 171 cases. The Bader charges' grid wasn't tested.", "Our DFT code, a second code with its own datasets, differed on the energies between states and tops by a mean 0.02 eV (1% of their mean size) and at most 0.14 eV, in 122 cases, and in r²SCAN+rVV10 by a mean 0.02 eV (1% of their mean size) and at most 0.15 eV, in 122 cases. It didn't repeat the formation energies.", "On lattice sites, a larger slab moved those differences in rev-vdW-DF2 by a mean 0.11 eV (13% of their mean size) and at most 0.53 eV, in 18 cases, and the formation energies by a mean 0.09 eV (5% of their mean size) and at most 0.59 eV, in 20 cases.", "Between the atoms, a larger slab moved those differences in rev-vdW-DF2 by a mean 0.08 eV (4% of their mean size) and at most 0.37 eV, in 9 cases, and the formation energies by a mean 0.05 eV (4% of their mean size) and at most 0.20 eV, in 9 cases.", "With three times the starts, on the same potential, 1 of 119 states and 1 of 15 tops were new or over 0.05 eV lower."], "sites": [{"site_under_the_outermost_atoms_Å": 0.0, "the_guest_lies": "beside or over the vacancy, rather than in it", "formation_energy_eV": {"rev-vdW-DF2": 0.71, "RPBE": 0.96, "BEEF-vdW": 0.77, "r²SCAN+rVV10": 0.79, "range": "0.25 eV, 31% of their mean size", "signs": "agree"}, "energy_over_that_at_4.6_Å_eV": {"rev-vdW-DF2": -3.0, "RPBE": -3.04, "BEEF-vdW": -3.03, "r²SCAN+rVV10": -3.01, "range": "0.04 eV, 1% of their mean size", "signs": "agree"}, "in_rev-vdW-DF2": {"move_off_the_site_Å": 2.09, "height_over_the_clean_face's_outermost_atoms_Å": 0.98, "nearest_neighbours_Å": {"Ru": [1.86, 1.94]}, "bader_charge_e": -0.77, "largest_move_of_a_film_atom_Å": 0.11, "it_and_its_neighbours_Å": "O 0.00 0.00 0.98; Ru 1.23 -1.03 0.04; Ru -0.27 1.08 -0.62"}}, {"site_under_the_outermost_atoms_Å": 0.7, "the_guest_lies": "beside or over the vacancy, rather than in it", "formation_energy_eV": {"rev-vdW-DF2": 1.21, "RPBE": 1.47, "BEEF-vdW": 1.24, "r²SCAN+rVV10": 1.22, "range": "0.26 eV, 20% of their mean size", "signs": "agree"}, "energy_over_that_at_4.6_Å_eV": {"rev-vdW-DF2": -2.5, "RPBE": -2.54, "BEEF-vdW": -2.56, "r²SCAN+rVV10": -2.58, "range": "0.08 eV, 3% of their mean size", "signs": "agree"}, "in_rev-vdW-DF2": {"move_off_the_site_Å": 1.96, "height_over_the_clean_face's_outermost_atoms_Å": 0.68, "nearest_neighbours_Å": {"Ru": [1.97, 2.1, 2.1]}, "bader_charge_e": -0.87, "largest_move_of_a_film_atom_Å": 0.2, "it_and_its_neighbours_Å": "O 0.00 0.00 0.68; Ru 1.40 0.00 -0.71; Ru -0.12 1.96 -0.06; Ru -0.12 -1.96 -0.06"}}, {"site_under_the_outermost_atoms_Å": 3.0, "the_guest_lies": "beside or over the vacancy, rather than in it", "formation_energy_eV": {"rev-vdW-DF2": 3.69, "RPBE": 3.98, "BEEF-vdW": 3.76, "r²SCAN+rVV10": 3.76, "range": "0.29 eV, 8% of their mean size", "signs": "agree"}, "energy_over_that_at_4.6_Å_eV": {"rev-vdW-DF2": -0.02, "RPBE": -0.02, "BEEF-vdW": -0.04, "r²SCAN+rVV10": -0.04, "range": "0.02 eV, of values near zero", "signs": "too near zero to tell"}, "in_rev-vdW-DF2": {"move_off_the_site_Å": 1.0, "height_over_the_clean_face's_outermost_atoms_Å": -3.03, "nearest_neighbours_Å": {"Ru": [1.97, 1.98, 1.98]}, "bader_charge_e": -0.82, "largest_move_of_a_film_atom_Å": 0.07, "it_and_its_neighbours_Å": "O 0.00 0.00 -3.03; Ru 0.00 1.14 -4.64; Ru -1.41 1.13 -2.21; Ru 1.41 1.13 -2.21"}}, {"site_under_the_outermost_atoms_Å": 4.6, "the_guest_lies": "beside or over the vacancy, rather than in it", "formation_energy_eV": {"rev-vdW-DF2": 3.71, "RPBE": 4.0, "BEEF-vdW": 3.8, "r²SCAN+rVV10": 3.8, "range": "0.29 eV, 8% of their mean size", "signs": "agree"}, "in_rev-vdW-DF2": {"move_off_the_site_Å": 0.98, "height_over_the_clean_face's_outermost_atoms_Å": -4.58, "nearest_neighbours_Å": {"Ru": [1.98, 1.98, 2.0]}, "bader_charge_e": -0.83, "largest_move_of_a_film_atom_Å": 0.05, "it_and_its_neighbours_Å": "O 0.00 0.00 -4.58; Ru 1.39 1.16 -5.38; Ru -1.39 1.16 -5.38; Ru 0.00 1.15 -2.95"}}], "doubts": ["Some of these results are doubtful; see the notes after them."], "notes_on_the_results": {"doubts": ["The state at 0.0 Å isn't the lowest that was found. A structure with the guest over 2.4 Å from the site lies 0.15 eV lower, in rev-vdW-DF2 on the structures' mesh, and such structures weren't sought for themselves.", "The state at 0.7 Å isn't the lowest that was found. A structure with the guest over 2.4 Å from the site lies 0.14 eV lower, in rev-vdW-DF2 on the structures' mesh, and such structures weren't sought for themselves."]}, "run_times": ["rev-vdW-DF2 single points on a crystal at several volumes in VASP (2 atoms): 370 s on 16 vCPUs (AMD EPYC).", "RPBE single points on a crystal at several volumes in VASP (2 atoms): 45 s on 16 vCPUs (AMD EPYC).", "BEEF-vdW single points on a crystal at several volumes in VASP (2 atoms): 384 s on 16 vCPUs (AMD EPYC).", "r²SCAN+rVV10 single points on a crystal at several volumes in VASP (2 atoms): 132 s on 16 vCPUs (AMD EPYC).", "a search with the learned potential PET-MAD, 5 runs (60 atoms): 47 to 86 s each on 16 vCPUs (AMD EPYC).", "rev-vdW-DF2 relaxation of a slab in VASP, with the learned potential PET-MAD choosing the steps, 10 runs (60 atoms): 929 to 1,976 s each on 16 vCPUs (AMD EPYC, Intel Xeon).", "rev-vdW-DF2 single point on a slab in VASP, with Bader's charges by critic2, 5 runs (60 atoms): 648 to 1,452 s each on 16 vCPUs (AMD EPYC).", "RPBE, BEEF-vdW and r²SCAN+rVV10 single points on a slab in VASP, 5 runs (60 atoms): 2,669 to 5,418 s each on 16 vCPUs (AMD EPYC).", "rev-vdW-DF2 test for spin in VASP, 5 runs (60 atoms): 1,815 to 11,008 s each on 16 vCPUs (AMD EPYC, Intel Xeon).", "rev-vdW-DF2 relaxation of a molecule, and its single points in four functionals, in VASP, 2 runs (2 to 3 atoms): 132 to 209 s each on 16 vCPUs (AMD EPYC)."]}